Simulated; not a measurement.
{"formula": "Rb3KAg2H6", "space_group": "P-3m1", "property": "spin–orbit splittings at the band edges", "method": {"name": "r²SCAN with spin–orbit coupling", "program": "dft", "known_error": "In our tests on 11 semiconductors with no atom heavier than tellurium, r²SCAN's split-off energies were typically 5% under the measured ones (in Carrier and Wei, arXiv:cond-mat/0403409), while its gaps are usually too narrow, and its spin splittings have had only one test against measurement (Sakano et al., arXiv:1205.3005)."}, "notes": ["The bands, and so the gap, were made self-consistent with spin–orbit coupling, with no atom moved.", "The crystal has an inversion, which with time reversal keeps every level twofold, so no band's spins are split.", "The remaining notes are on the crystal's structure and ground state.", "The gap in r²SCAN is typically 20 to 30% too narrow, by our tests."], "values": {"r²SCAN_gap_without_the_coupling_eV": 2.53, "r²SCAN_gap_with_the_coupling_eV": 2.5, "valence_top_at": "Γ", "conduction_bottom_at": "Γ", "valence_spin_splitting_meV": 0, "valence_spin_splitting_coefficient_α_eV_Å": 0, "conduction_spin_splitting_meV": 0, "conduction_spin_splitting_coefficient_α_eV_Å": 0}, "structure": {"cell": {"a": 6.498, "c": 7.563}, "sites": [["Rb", "1a", 0, 0, 0], ["Rb", "2d", "1/3", "2/3", 0.2824], ["K", "1b", 0, 0, 0.5], ["Ag", "2d", "1/3", "2/3", 0.7386], ["H", "6i", 0.1767, 0.8233, 0.7341]], "relaxed_in": "r²SCAN", "starting_structure": "a calculated one from the Alexandria database"}, "ground_state": {"method": "r²SCAN", "program": "dft", "energy_above_hull_meV_per_atom": 19, "magnetic_order": "none"}, "notes_on_the_results": {"notes": ["Without the coupling, neither edge is a threefold level that lies clear of the other bands, so no split-off energy is given."]}, "run_times": {"this_property": ["r²SCAN+SOC single point with band energies (12 atoms, 36 k-points, with a search for the band edges over many further k-points): 19 s on 16 vCPUs (Intel Xeon)."]}}